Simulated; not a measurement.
{"formula": "LiDyO2", "space_group": "P2_1/c", "property": "electronic permittivity and Born charges", "method": {"name": "HSE06 perturbation theory, with the ions held, on the structure from r²SCAN", "program": "our DFT code", "known_error": "In our tests of HSE06 on 19 crystals without moments, the electronic permittivity was typically 2% from the measured one, and at worst 35% too low, but no tested crystal had 4f in the core."}, "notes": ["The indices and the reflectance, at normal incidence, hold well below the gap and above the vibrations, and the polarisability is by Clausius and Mossotti's relation. A single permittivity is a mean over directions, and the single index and the reflectance follow from the mean electronic permittivity. The principal indices are listed lowest first, and the birefringence is their spread.", "Tensors have x along a and y in the plane of a and b, and a Born tensor is that of the atom at its site's listed position, with a row for each direction of the field. An element's sites are numbered in the structure's order.", "The structure's stability wasn't tested in HSE06.", "The remaining notes are on the crystal's structure and ground state.", "A real form can lie above another if it is made at high pressure or temperature. DFT can also misrank two forms, as r²SCAN puts rutile above anatase, and hcp Co above bcc.", "Dy is calculated as trivalent, with its 4f electrons held in the core, so their moment and levels are left out. Its PAW file is pslibrary's, regenerated with an added f projector that was set by agreement with VASP.", "The gap in r²SCAN is usually too narrow, but the 4f levels that are left out, above all Pr's and Tb's, can really lie inside a wide gap, and make the real one narrower still."], "caution": "Some of these results are doubtful; see the notes after them.", "values": {"electronic_permittivity": 3.33, "refractive_index": 1.83, "principal_refractive_indices": [1.814, 1.822, 1.84], "birefringence": 0.026, "reflectance_below_the_gap": 0.085, "electronic_polarisability_Å3_per_formula_unit": 5.4, "electronic_permittivity_tensor": [[3.36, 0, -0.03], [0, 3.29, 0], [-0.03, 0, 3.35]], "born_charges_e": [{"site": "Li", "mean": 1.0, "tensor": [[1.0, -0.02, 0.06], [-0.01, 1.03, 0.09], [0.05, 0.08, 0.98]]}, {"site": "Dy", "mean": 3.61, "tensor": [[3.61, -0.04, 0.05], [0.02, 3.59, 0.17], [0.03, -0.11, 3.65]]}, {"site": "O1", "mean": -2.28, "tensor": [[-2.26, -0.33, -0.08], [-0.33, -2.24, -0.69], [-0.07, -0.62, -2.34]]}, {"site": "O2", "mean": -2.34, "tensor": [[-2.34, -0.39, -0.03], [-0.38, -2.38, -0.7], [-0.01, -0.8, -2.3]]}]}, "structure": {"cell": {"a": 6.207, "b": 6.085, "c": 6.314, "beta": 119.75}, "sites": [["Li", "4e", 0.2018, 0.1594, 0.4251], ["Dy", "4e", 0.2696, 0.6321, 0.526], ["O", "4e", 0.0491, 0.6068, 0.7365], ["O", "4e", 0.4834, 0.1784, 0.1436]], "relaxed_in": "r²SCAN", "starting_structure": "a calculated one from the Materials Project"}, "ground_state": {"method": "r²SCAN", "program": "our DFT code", "energy_above_hull_meV_per_atom": 13, "magnetic_order_without_4f_moments": "none"}, "notes_on_the_results": {"notes": ["The field's k-mesh was a little too coarse. So HSE06's response is corrected by two thirds of the change that r²SCAN shows from that mesh to a converged one, since HSE06's electronic permittivity changed by about that share in our tests. Uncorrected, the mean electronic permittivity is 3.31.", "The remaining notes are on the crystal's structure and ground state.", "The crystal lies 13 meV per atom above another structure of this formula, one from the Materials Project in space group Pnma."]}, "run_times": {"this_property": ["Our DFT code, HSE06 single point (16 atoms, 16 k-points): 36 s on 16 vCPUs (Intel Xeon).", "Our DFT code, HSE06 DFPT permittivity and Born charges with their ground state (16 atoms, 16 k-points): 5.4 min on 16 vCPUs (AMD EPYC).", "Our DFT code, r²SCAN DFPT permittivity and Born charges with their ground state, 2 runs (16 atoms): 23 s (16 k-points) and 2.6 min (48 k-points, 96-point k-mesh for the field's response in a reduced basis, 384-point k-mesh for the sum of the electric susceptibility) on 16 vCPUs.", "Together these used 2.4 vCPU-hours."]}}